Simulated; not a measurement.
{"formula": "CsTl2LaCl6", "space_group": "R3", "property": "refractive index and optical absorption", "method": {"name": "r²SCAN+rVV10 by independent particles, moved to HSE06's gap, without excitons, local fields, phonons or spin–orbit coupling", "program": "dft", "known_error": "In our tests on 54 crystals with direct gaps over 1.2 eV, it missed the refractive index measured below the gap by 3% on average, while Abbe numbers were about a quarter too high, and absorption near the edge was often only half the measured."}, "notes": ["If p, d or f levels of Tl form a band edge, spin–orbit coupling mixes them, which can brighten a weak or forbidden transition, though not one that parity forbids. r²SCAN+rVV10 misplaces the f levels of La, so the transitions from or to them are unreliable.", "The onsets share the error of HSE06's gap. In our tests on ten halides of Tl or Pb, HSE06 without spin–orbit coupling missed the measured gap by 0.3 eV on average, either way.", "In our tests on five halides of Tl or Pb, HSE06's gap with the coupling was 0.4 to 1.0 eV narrower than the measured one.", "The remaining notes are on the crystal's structure and ground state.", "Without spin–orbit coupling, the gap in r²SCAN+rVV10 of a halide of Tl or Pb is typically about 10% too narrow.", "With spin–orbit coupling a gap in r²SCAN+rVV10 is usually too narrow, so it needn't be nearer the real one than the gap without."], "caution": "Some of these results are doubtful; see the notes after them.", "structure": {"cell": {"a": 8.113, "c": 18.8}, "sites": [["Cs", "3a", 0, 0, 0], ["Tl", "3a", 0, 0, 0.2286], ["Tl", "3a", 0, 0, 0.75], ["La", "3a", 0, 0, 0.5279], ["Cl", "9b", 0.0577, 0.713, 0.124], ["Cl", "9b", 0.0933, 0.3913, 0.2937]], "relaxed_in": "r²SCAN+rVV10", "starting_structure": "a calculated one from the Alexandria database"}, "values": {"refractive_index_at_long_wavelengths": 1.77, "electronic_permittivity": 3.14, "refractive_index_at_589_nm": 1.81, "refractive_index_at_589_nm_by_polarisation": {"across c": 1.82, "along c": 1.79}, "birefringence_at_long_wavelengths": 0.021, "birefringence_at_589_nm": 0.023, "abbe_number": 30, "onset_of_direct_absorption_at_1_per_μm_eV": 5.39, "onset_above_band_gap_eV": 0.26, "onset_of_direct_absorption_at_10_per_μm_eV": 5.62, "direct_absorption_at_589_nm_per_μm": 0, "efficiency_of_an_ideal_solar_cell_0.5_μm_thick_by_direct_absorption_percent": 0.0}, "ground_state": {"method": "r²SCAN+rVV10", "program": "dft", "energy_above_hull_meV_per_atom": 85, "magnetic_order": "none"}, "notes_on_the_results": {"notes": ["Every transition is moved up by 0.93 eV, which makes the least direct gap 5.35 eV, as in HSE06. The band gap in HSE06 is 5.13 eV, and without phonons nothing is absorbed between the two.", "The transition across r²SCAN+rVV10's least direct gap, at Γ, is forbidden or nearly so: its Kane energy 2|p|²/m is under 0.01 eV. The first transition at that point whose mean Kane energy is 1 eV or more lies 0.72 eV higher.", "The polarisations' onsets lie close together: their spread, from where one reaches 1 per μm to where all do, is 0.02 eV.", "Up to 12 eV, the mean ε₂, smoothed by 0.1 eV, has peaks of 3.8 at 6.5 eV, 5.6 at 7.5 eV and 3.6 at 9.6 eV.", "Spin–orbit coupling, which is left out, narrows the least direct gap by 0.40 eV, and may move the onsets by as much.", "The remaining notes are on the crystal's structure and ground state.", "The crystal's relaxation moved far from the starting structure."]}, "run_times": {"this_property": ["HSE06 single point with band energies (10 atoms, 16 k-points, bands at 2 k-points): 26 s on 16 vCPUs (Intel Xeon).", "r²SCAN+rVV10 single point with independent-particle optics (10 atoms, 4×4×4 k-mesh, 117 bands, k·p interpolation between the k-points): 80 s on 4 vCPUs (Intel Xeon).", "r²SCAN+rVV10 single point with independent-particle optics (10 atoms, 4×4×4 k-mesh, 1 k-point for the optics, 41 empty bands): 61 s on 4 vCPUs (Intel Xeon).", "Together these used 16 vCPU-minutes."]}}